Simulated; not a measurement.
{"formula": "LiSrP3O9", "space_group": "P-1", "property": "surface energy and band edges", "of": {"face": "(0 0 1)", "termination": "O, with P at 1.46 Å, O at 1.59 Å, O at 1.88 Å and 2 O at 2.43 Å beneath it as cut"}, "method": {"name": "r²SCAN on a slab, with HSE06 for the band edges that are marked so", "program": "dft", "known_error": "In our tests on ten faces, ionisation energies were on average 0.4 eV off in HSE06 and 0.8 in r²SCAN, and up to 1.1 and 1.7 too low (MgO), and seven faces' affinities 0.3 and 0.4 eV off on average, and up to 0.9 and 1.2; the surface energy is untested."}, "notes": ["The band edges are the crystal's own, and leave out the face's states in the gap.", "The cut isn't flat, but goes round some atoms.", "The cut breaks 8.3 Sr–O (2.56 to 3.11 Å) and 4.1 Li–O (1.97 Å) bonds per nm², for the two new faces together.", "The slab is bare and stoichiometric. A learned potential (PET-OMat) chose its cut and starting positions, from which r²SCAN relaxed it, with its middle held. A reconstruction may have been missed.", "The remaining notes are on the crystal's structure and ground state.", "The gap in r²SCAN is typically 20 to 30% too narrow, by our tests."], "caution": "Some of these results are doubtful; see the notes after them.", "values": {"surface_energy_J_per_m2": 0.53, "ionisation_energy_eV": 9.99, "electron_affinity_eV": 3.53, "ionisation_energy_hse06_eV": 10.89, "electron_affinity_hse06_eV": 3.25, "gap_at_face_eV": 5.17, "filled_surface_states_above_valence_top_eV": 1.3, "tensile_surface_stress_averaged_over_directions_N_per_m": 0.5, "outer_atoms_move_out_from_slab_middle_A": {"O": -0.14}}, "structure": {"cell": {"a": 6.783, "b": 7.196, "c": 7.388, "alpha": 83.48, "beta": 80.36, "gamma": 81.47}, "sites": [["Li", "2i", 0.034, 0.1754, 0.1743], ["Sr", "2i", 0.4834, 0.7721, 0.8487], ["P", "2i", 0.0878, 0.6145, 0.2166], ["P", "2i", 0.2708, 0.8445, 0.4418], ["P", "2i", 0.3501, 0.2858, 0.7668], ["O", "2i", 0.1238, 0.749, 0.0493], ["O", "2i", 0.1459, 0.3555, 0.6905], ["O", "2i", 0.1501, 0.4087, 0.2036], ["O", "2i", 0.181, 0.6715, 0.3849], ["O", "2i", 0.2082, 0.8561, 0.6434], ["O", "2i", 0.2437, 0.014, 0.3089], ["O", "2i", 0.3354, 0.1154, 0.902], ["O", "2i", 0.4329, 0.4408, 0.835], ["O", "2i", 0.4887, 0.2313, 0.5754]], "relaxed_in": "r²SCAN", "starting_structure": "a measured one from the Crystallography Open Database", "slab": {"atoms": 84, "thickness_A": 21.8, "surface_cell": {"a": 6.78, "b": 7.2, "gamma": 81.5}}}, "ground_state": {"method": "r²SCAN", "program": "dft", "energy_above_hull_meV_per_atom": 0, "magnetic_order": "none"}, "notes_on_the_results": {"notes": ["The gap is wider than any in our tests, so the band edges may be off by more than in those.", "Another cut of this face gives 0.6 J/m²."]}, "run_times": {"this_property": ["The learned potential PET-OMat, first guess at the structure, which DFT may not use (28 atoms): 14 s on 4 vCPUs (Intel Xeon).", "The learned potential PET-OMat, screening and relaxations of candidate slabs, 4 runs: from 5.3 min (at most 128 atoms, 1 face) to 24 min (at most 128 atoms, 13 faces) on 16 vCPUs (AMD EPYC), summing to 46 min.", "r²SCAN relaxation in a fixed cell, 8 runs (cell with vacuum): from 32 s (56 atoms, 9 k-points, 10 steps) to 50 s (56 atoms, 9 k-points, 15 steps) on 16 vCPUs, summing to 5.7 min.", "r²SCAN single point, 15 runs: from 5 s (28 atoms, 36 k-points) to 30 s (84 atoms, 9 k-points, cell with vacuum) on 16 vCPUs, summing to 3.9 min.", "r²SCAN single point with band energies, 4 runs (84 atoms, 9 k-points, cell with vacuum): from 52 s to 65 s (both of those: bands at 20 k-points) on 16 vCPUs (AMD EPYC), summing to 3.8 min.", "r²SCAN single point with band energies, 2 runs (28 atoms, bands at 1 k-point): 13 s (16 k-points) and 13 s (3×3×3 k-mesh) on 4 vCPUs.", "HSE06 single point with band energies (28 atoms, 16 k-points, bands at 1 k-point): 24 s on 16 vCPUs (AMD EPYC).", "HSE06 single point, 4 runs (56 atoms, 4 k-points, cell with vacuum): 41 to 51 s each on 16 vCPUs (AMD EPYC), summing to 3.0 min.", "Together these used 17 vCPU-hours.", "These runs were for 4 cuts of its faces together."]}}